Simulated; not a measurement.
{"formula": "TaRuRhPt", "space_group": "Pmmm", "property": "relaxed structure and formation energy", "method": {"name": "r²SCAN", "program": "dft", "known_error": "On alloys and other crystals with few anions or none in our tests, it missed measured formation enthalpies by 0.05 eV per atom and volumes by 1.5% on average."}, "notes": ["A learned potential took the relaxation's first steps, and DFT finished it. No distortion of lower symmetry was looked for, except any that an order of spins or orbitals brings, so the crystal may be unstable against one.", "The values with spin–orbit coupling rest on a further run, with no atom moved. All the others leave it out.", "The hull is built from a list of measured and predicted phases of these elements, in the same method. Most of those were relaxed by a learned potential and then loosely by DFT, which in a few left the potential's cell as it was.", "In our tests the cohesive energies of 22 transition metals missed by 0.4 eV per atom on average, and a compound carries its elements' errors in proportion.", "The states at the Fermi level are averaged over about 0.1 eV.", "The formation energy is relative to bcc Ta, hcp Ru, fcc Rh and fcc Pt.", "Our list of phases has no other structure of this formula, so none was compared."], "structure": {"cell": {"a": 3.814, "b": 3.881, "c": 3.983}, "sites": [["Ta", "1a", 0, 0, 0], ["Ru", "1f", 0.5, 0.5, 0], ["Rh", "1d", 0.5, 0, 0.5], ["Pt", "1g", 0, 0.5, 0.5]], "relaxed_in": "r²SCAN", "before_relaxation": {"source": "a calculated one from the Alexandria database", "space_group": "Pmmm", "cell": {"a": 3.848, "b": 3.912, "c": 4.012}, "sites": [["Ta", "1a", 0, 0, 0], ["Ru", "1f", 0.5, 0.5, 0], ["Rh", "1d", 0.5, 0, 0.5], ["Pt", "1g", 0, 0.5, 0.5]]}}, "values": {"formation_energy_eV_per_atom": -0.618, "energy_above_hull_meV_per_atom": 0, "cohesive_energy_eV_per_atom": 6.96, "band_gap_eV": 0.0, "states_at_fermi_level_per_eV_per_atom": 0.44, "unenhanced_sommerfeld_coefficient_mJ_per_K2_per_mol_of_atoms": 1.03, "density_g_per_cm3": 16.34, "volume_Å3_per_atom": 14.74, "magnetic_order": "none", "formation_energy_with_spin_orbit_eV_per_atom": -0.62, "band_gap_with_spin_orbit_eV": 0.0, "states_at_fermi_level_with_spin_orbit_per_eV_per_atom": 0.43, "dimensions_of_bonding": 3, "is_polar": false, "nearest_neighbours_Å": {"Rh–Pt": 2.72, "Ta–Ru": 2.72}, "neighbours": {"Ta": "4 Ru at 2.72 Å, 4 Rh at 2.76 Å and 4 Pt at 2.78 Å [cuboctahedron]", "Ru": "4 Ta at 2.72 Å, 4 Pt at 2.76 Å and 4 Rh at 2.78 Å [cuboctahedron]", "Rh": "4 Pt at 2.72 Å, 4 Ta at 2.76 Å and 4 Ru at 2.78 Å [cuboctahedron]", "Pt": "4 Rh at 2.72 Å, 4 Ru at 2.76 Å and 4 Ta at 2.78 Å [cuboctahedron]"}, "shortest_distances_of_other_pairs_Å": {"Ta–Ta": 3.81, "Ru–Ru": 3.81, "Rh–Rh": 3.81, "Pt–Pt": 3.81}, "lowest_mixture_of_other_formulas": [{"formula": "Ta2Ru3Pt3", "space_group": "Pmmm", "share_of_atoms": 0.4, "formation_energy_eV_per_atom": -0.596, "structure_is_from": "Alexandria"}, {"formula": "Ta2Rh5Pt", "space_group": "Pbam", "share_of_atoms": 0.4, "formation_energy_eV_per_atom": -0.692, "structure_is_by_analogy": true}, {"formula": "TaRu2Pt", "space_group": "P4/mmm", "share_of_atoms": 0.2, "formation_energy_eV_per_atom": -0.499, "structure_is_from": "Alexandria"}], "energy_above_that_mixture_meV_per_atom": -3}, "notes_on_the_results": {"notes": ["No lower state came from starting with parallel or opposed spins."]}, "run_times": {"relaxation_and_ground_state": ["The learned potential PET-MAD, first guess at the structure, which DFT may not use (4 atoms): 16 s on 4 vCPUs (AMD EPYC).", "r²SCAN single point, 13 runs: from 7 s (4 atoms, 686 k-points, light settings) to 89 s (8 atoms, 320 k-points, spin-polarised, light settings) on 4 vCPUs (Intel Xeon), summing to 7.8 min.", "r²SCAN relaxation (4 atoms, 640 k-points, 6 steps): 30 s on 4 vCPUs (Intel Xeon).", "r²SCAN relaxation (4 atoms, 3,456 k-points, 5 steps): 37 s on 16 vCPUs (Intel Xeon).", "r²SCAN single point with band energies (4 atoms, 686 k-points, bands at 576 k-points): 23 s on 4 vCPUs (Intel Xeon).", "r²SCAN single point with density of states (4 atoms, 2,662 k-points): 29 s on 4 vCPUs (Intel Xeon).", "r²SCAN+SOC single point with density of states (4 atoms, 2,662 k-points): 47 s on 16 vCPUs (AMD EPYC).", "Together these used 60 vCPU-minutes."]}}